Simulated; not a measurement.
{"formula": "BaSr4Ca15", "space_group": "P4/mmm", "property": "magnetic ground state among collinear orders", "method": {"name": "r²SCAN", "program": "dft", "known_error": "On metals with no moment on V to Ni or in an f shell in our tests, it told rightly whether a magnet has a net moment or is an antiferromagnet in 4 of 7, gave moments to 7 of 18 that have no magnetic order, and made weak magnets' moments several times too large. Its competing phases and elements may have used any of our builds. Put on one zero, their energies agreed within 0.13 meV per atom in nine of ten, but about one magnetic run in fifty ended in another state."}, "notes": ["The moments are spins alone, and a site's is that within a sphere whose radius is about 0.4 of its atom's shortest bond."], "caution": "Some of these results are doubtful; see the notes after them.", "values": {"magnetic_order": "antiferromagnetic", "kind_of_order_is_decided_in_this_method": true, "net_moment_μB_per_formula_unit": 0.0}, "structure": {"cell": {"a": 5.726, "c": 28.559}, "sites": [["Ba", "1a", 0, 0, 0], ["Sr", "2g", 0, 0, 0.2014], ["Sr", "2g", 0, 0, 0.4004], ["Ca", "1c", 0.5, 0.5, 0], ["Ca", "2e", 0, 0.5, 0.5], ["Ca", "2h", 0.5, 0.5, 0.202], ["Ca", "2h", 0.5, 0.5, 0.4005], ["Ca", "4i", 0, 0.5, 0.1027], ["Ca", "4i", 0, 0.5, 0.301]], "relaxed_in": "r²SCAN", "starting_structure": "a calculated one from the Alexandria database"}, "ground_state": {"method": "r²SCAN", "program": "dft", "energy_above_hull_meV_per_atom": 23}, "notes_on_the_results": {"notes": ["By their coarse meshes of k-points, the list's energies can be several meV off.", "Spins are opposed in all of the Ba–Ba pairs at 5.73 Å and in none at 8.10 Å. The spins form alternating (110) layers, 4.0 Å apart. DFT often gives a metal weak moments that the real one lacks, so this one's may not be real.", "This is the lowest state found from seven collinear starts. The list's distances and energies, per Ba, are from rougher runs with fewer k-points, on the structure relaxed from parallel spins. With the two compared states relaxed and with the full k-points, this state lies 35 meV per Ba below parallel spins."]}}